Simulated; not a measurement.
{"formula": "C12H12F3NO3S", "space_group": "P1", "property": "electric field gradients and quadrupole couplings", "method": {"name": "r²SCAN+rVV10", "program": "dft", "known_error": "In our tests on 74 crystals, 83 quadrupole couplings of various elements lay typically 10% from the measured ones, and within 25% four times in five, though small ones can be far off."}, "notes": ["The gradients are for atoms at rest. Vzz is the tensor's principal value of largest size. A coupling is the size of eQVzz/h, for the isotope's tabulated quadrupole moment Q (Stone, IAEA, INDC(NDS)-0833, 2021). A site's number counts its element's sites in the structure's order.", "Our tests had no ²H, and no ¹⁴N in a molecule. Where water or a CH₃, NH₃ or NH₄ group turns, a measured coupling is an average, and can be far smaller.", "The remaining notes are on the crystal's structure and ground state.", "In a crystal of molecules, the gap in r²SCAN+rVV10 was typically 35 to 45% narrower than by G₀W₀ in our tests."], "caution": "Some of these results are doubtful; see the notes after them.", "values": {"sites": {"C1": {"Vzz_1e21_V_per_m2": -2.13, "asymmetry": 0.36}, "C2": {"Vzz_1e21_V_per_m2": 3.07, "asymmetry": 0.2}, "C3": {"Vzz_1e21_V_per_m2": 3.82, "asymmetry": 0.48}, "C4": {"Vzz_1e21_V_per_m2": -4.59, "asymmetry": 0.03}, "C5": {"Vzz_1e21_V_per_m2": 3.41, "asymmetry": 0.23}, "C6": {"Vzz_1e21_V_per_m2": 2.66, "asymmetry": 0.1}, "C7": {"Vzz_1e21_V_per_m2": -1.34, "asymmetry": 0.62}, "C8": {"Vzz_1e21_V_per_m2": 3.57, "asymmetry": 0.82}, "C9": {"Vzz_1e21_V_per_m2": 2.7, "asymmetry": 0.1}, "C10": {"Vzz_1e21_V_per_m2": 3.49, "asymmetry": 0.22}, "C11": {"Vzz_1e21_V_per_m2": 1.05, "asymmetry": 0.85}, "C12": {"Vzz_1e21_V_per_m2": 0.74, "asymmetry": 0.4}, "H1": {"Vzz_1e21_V_per_m2": 2.65, "asymmetry": 0.06, "isotope": "2H", "quadrupole_coupling_size_MHz": 0.183, "highest_NQR_line_MHz": 0.14}, "H2": {"Vzz_1e21_V_per_m2": 2.88, "asymmetry": 0.05, "isotope": "2H", "quadrupole_coupling_size_MHz": 0.199, "highest_NQR_line_MHz": 0.152}, "H3": {"Vzz_1e21_V_per_m2": 2.88, "asymmetry": 0.07, "isotope": "2H", "quadrupole_coupling_size_MHz": 0.199, "highest_NQR_line_MHz": 0.153}, "H4": {"Vzz_1e21_V_per_m2": 2.66, "asymmetry": 0.05, "isotope": "2H", "quadrupole_coupling_size_MHz": 0.184, "highest_NQR_line_MHz": 0.14}, "H5": {"Vzz_1e21_V_per_m2": 2.78, "asymmetry": 0.02, "isotope": "2H", "quadrupole_coupling_size_MHz": 0.192, "highest_NQR_line_MHz": 0.145}, "H6": {"Vzz_1e21_V_per_m2": 2.89, "asymmetry": 0.06, "isotope": "2H", "quadrupole_coupling_size_MHz": 0.2, "highest_NQR_line_MHz": 0.153}, "H7": {"Vzz_1e21_V_per_m2": 2.79, "asymmetry": 0.03, "isotope": "2H", "quadrupole_coupling_size_MHz": 0.193, "highest_NQR_line_MHz": 0.146}, "H8": {"Vzz_1e21_V_per_m2": 2.75, "asymmetry": 0.03, "isotope": "2H", "quadrupole_coupling_size_MHz": 0.19, "highest_NQR_line_MHz": 0.144}, "H9": {"Vzz_1e21_V_per_m2": 2.83, "asymmetry": 0.04, "isotope": "2H", "quadrupole_coupling_size_MHz": 0.196, "highest_NQR_line_MHz": 0.149}, "H10": {"Vzz_1e21_V_per_m2": 2.78, "asymmetry": 0.03, "isotope": "2H", "quadrupole_coupling_size_MHz": 0.192, "highest_NQR_line_MHz": 0.146}, "H11": {"Vzz_1e21_V_per_m2": 2.61, "asymmetry": 0.05, "isotope": "2H", "quadrupole_coupling_size_MHz": 0.18, "highest_NQR_line_MHz": 0.138}, "H12": {"Vzz_1e21_V_per_m2": 2.86, "asymmetry": 0.05, "isotope": "2H", "quadrupole_coupling_size_MHz": 0.198, "highest_NQR_line_MHz": 0.151}, "O1": {"Vzz_1e21_V_per_m2": -15.3, "asymmetry": 0.04, "isotope": "17O", "quadrupole_coupling_size_MHz": 9.47, "highest_NQR_line_MHz": 2.84}, "O2": {"Vzz_1e21_V_per_m2": 11.4, "asymmetry": 0.14, "isotope": "17O", "quadrupole_coupling_size_MHz": 7.07, "highest_NQR_line_MHz": 2.11}, "O3": {"Vzz_1e21_V_per_m2": 11.3, "asymmetry": 0.16, "isotope": "17O", "quadrupole_coupling_size_MHz": 7.01, "highest_NQR_line_MHz": 2.09}, "N": {"Vzz_1e21_V_per_m2": -8.8, "asymmetry": 0.22, "Vzz_axis": "at 83° to its shortest bond (to C)", "isotope": "14N", "quadrupole_coupling_size_MHz": 4.35, "highest_NQR_line_MHz": 3.51}, "S": {"Vzz_1e21_V_per_m2": 6.74, "asymmetry": 0.07, "isotope": "33S", "quadrupole_coupling_size_MHz": 11.3, "highest_NQR_line_MHz": 5.66}, "F1": {"Vzz_1e21_V_per_m2": 27.0, "asymmetry": 0.03}, "F2": {"Vzz_1e21_V_per_m2": 26.7, "asymmetry": 0.03}, "F3": {"Vzz_1e21_V_per_m2": 27.2, "asymmetry": 0.04}}}, "structure": {"cell": {"a": 4.902, "b": 6.372, "c": 10.794, "alpha": 83.55, "beta": 74.28, "gamma": 67.28}, "sites": [["C", "1a", 0, 0, 0], ["C", "1a", 0.0169, 0.1669, 0.0674], ["C", "1a", 0.0834, 0.349, 0.7202], ["C", "1a", 0.1921, 0.3816, 0.4787], ["C", "1a", 0.1466, 0.7701, 0.0236], ["C", "1a", 0.1835, 0.1008, 0.1596], ["C", "1a", 0.3301, 0.311, 0.5927], ["C", "1a", 0.3136, 0.9474, 0.6797], ["C", "1a", 0.3108, 0.7075, 0.117], ["C", "1a", 0.3345, 0.8706, 0.1854], ["C", "1a", 0.5177, 0.0555, 0.5887], ["C", "1a", 0.52, 0.803, 0.2833], ["H", "1a", 0.1601, 0.3964, 0.795], ["H", "1a", 0.1367, 0.6433, 0.9682], ["H", "1a", 0.2018, 0.2293, 0.2112], ["H", "1a", 0.4631, 0.4154, 0.5894], ["H", "1a", 0.3722, 0.8202, 0.3809], ["H", "1a", 0.4253, 0.5284, 0.1356], ["H", "1a", 0.5958, -0.0184, 0.4934], ["H", "1a", 0.7189, 0.0141, 0.6257], ["H", "1a", 0.679, 0.6267, 0.2718], ["H", "1a", 0.6502, 0.9118, 0.2753], ["H", "1a", 0.8632, 0.4782, 0.7143], ["H", "1a", 0.9053, 0.3452, 0.0459], ["O", "1a", 0.3578, 0.7467, 0.6927], ["O", "1a", 0.5755, 0.3062, 0.9051], ["O", "1a", 0.731, 0.8995, 0.8503], ["N", "1a", 0.0613, 0.123, 0.7477], ["S", "1a", 0.8056, 0.0825, 0.8781], ["F", "1a", 0.4104, 0.3428, 0.3668], ["F", "1a", 1.0158, 0.2653, 0.4719], ["F", "1a", 1.015, 0.6037, 0.4796]], "relaxed_in": "r²SCAN+rVV10", "starting_structure": "a measured one from the Crystallography Open Database"}, "ground_state": {"method": "r²SCAN+rVV10", "program": "dft", "energy_above_hull_meV_per_atom": 260, "magnetic_order": "none"}, "notes_on_the_results": {"notes": ["By Löwdin's projections, N's p orbital along the axis of Vzz holds 1.64 electrons, and the two across it 1.22 each on average. These counts move charge from anions to cations, so they compare only between sites with like neighbours, and to about 0.03 electron. In our tests such counts followed large changes of a gradient, but not always those of about 10%.", "Where the asymmetry is near 1, Vzz's sign and axis say little.", "The remaining notes are on the crystal's structure and ground state.", "The crystal's relaxation moved far from the starting structure.", "Its volume ends 10% smaller than in the measured structure from which it began. The calculation leaves out thermal and zero-point expansion."]}, "run_times": {"this_property": ["r²SCAN+rVV10 single point with electric field gradients (32 atoms, 140 k-points): 33 s on 16 vCPUs (Intel Xeon).", "r²SCAN+rVV10 single point (32 atoms, 140 k-points): 41 s on 16 vCPUs (Intel Xeon).", "Together these used 20 vCPU-minutes."]}}